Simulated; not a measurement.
{"formula": "EuMg5Sb4", "space_group": "P-3m1", "property": "plasma frequency and Fermi velocity", "method": {"name": "r²SCAN+rVV10", "program": "The DFT code and BoltzTraP2 26.3.1", "known_error": "In our tests on 28 metals, its plasma frequencies missed the measured ones by 13% in the median and were mostly too high, most of all in the magnets Fe and FeSn, at 1.7 and 2.6 times the measured."}, "notes": ["BoltzTraP2 interpolated the bands from 275 irreducible k-points. The sums over the Fermi surface are at 300 K, without spin–orbit coupling. The plasma frequency is Drude's, unscreened. All electrons are taken to have one mean free path λ, which isn't calculated. Correlations that make electrons heavier are left out.", "These are the figures of the magnetic order that is given, and can change much with that order.", "The remaining notes are on the crystal's structure and ground state.", "r²SCAN can make the volume of a compound of divalent Eu 5% too small."], "caution": "Some of these results are doubtful; see the notes after them.", "structure": {"cell": {"a": 4.619, "c": 14.883}, "sites": [["Eu", "1a", 0, 0, 0], ["Mg", "1b", 0, 0, 0.5], ["Mg", "2d", "1/3", "2/3", 0.1938], ["Mg", "2d", "1/3", "2/3", 0.6742], ["Sb", "2d", "1/3", "2/3", 0.39], ["Sb", "2d", "1/3", "2/3", 0.8695]], "relaxed_in": "r²SCAN+rVV10", "starting_structure": "a calculated one, made by putting other elements into a structure from the Materials Project or the Crystallography Open Database and relaxing it with the learned potential PET-OMat"}, "values": {"plasma_frequency_eV": 0.48, "rms_fermi_velocity_1e5_m_per_s": 1.99, "resistivity_times_mean_free_path_1e-16_ohm_m2": 548, "lowest_plasma_frequency_eV": 0.3, "highest_plasma_frequency_eV": 0.55, "resistivity_times_mean_free_path_along_best_axis_1e-16_ohm_m2": 416, "resistivity_times_mean_free_path_along_worst_axis_1e-16_ohm_m2": null, "spin_polarisation_of_current_percent": 96}, "ground_state": {"method": "r²SCAN+rVV10", "program": "dft", "energy_above_hull_meV_per_atom": 6, "magnetic_order": "ferromagnetic", "kind_of_order_is_decided_in_this_method": false}, "notes_on_the_results": {"notes": ["The plasma frequency is 0.55 eV in the ab plane and 0.30 along c, with a root mean square of 0.48.", "The resistivity times λ is 416 × 10⁻¹⁶ Ω m² in the ab plane and 1500 along c, with a harmonic mean of 548. A product of over 999 isn't given as a value, since it is only rough, and the k-mesh's noise can make it far too low.", "The mean plasma frequency is 0.47 eV for the majority spin and 0.07 eV for the minority spin, which add in squares. In these sums the two spins have 0.06 and 0.00 states per eV and atom. With one relaxation time, the current's spin polarisation is 96%, in favour of the majority spin.", "r²SCAN+rVV10 puts europium's filled 4f states too high, so the real crystal may be a semiconductor, with no Fermi surface.", "In this method it has few carriers, whose number rests on a slight overlap of the bands, so these figures are only rough.", "The remaining notes are on the crystal's structure and ground state.", "The magnetic order is undecided, since the lowest states are too close to rank with confidence.", "r²SCAN puts europium's filled 4f states too high, which often closes a gap, and then makes its magnetic order unreliable. In that functional the crystal's electrons nearly fill whole bands, so the real one may well be a semiconductor.", "Spin–orbit coupling takes the ground state's density of states at the Fermi level from 0.08 to 0.32 per eV per atom.", "r²SCAN+rVV10 can choose the wrong magnetic order in a metal."]}, "run_times": {"this_property": ["r²SCAN+rVV10 single point with band energies, 5 runs (10 atoms, 432 k-points, spin-polarised): from 21 s (bands at 50 k-points) to 1.7 min (bands at 320 k-points) on 16 vCPUs (Intel Xeon), summing to 4.4 min.", "BoltzTraP2, band interpolation and Boltzmann transport, 3 runs (10 atoms, 11 bands): from 5 s (50 irreducible k-points) to 5 s (275 irreducible k-points) on 4 vCPUs (AMD EPYC), summing to 15 s.", "Together these used 71 vCPU-minutes."]}}